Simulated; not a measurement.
{"formula": "BaSi2", "space_group": "Pnma", "property": "doping limits", "method": {"name": "r²SCAN supercells of the charged native defects, at one k-point, corrected for their size, and set against HSE06's band edges", "program": "VASP 6.6.1, with our DFT code for the band edges and the permittivity, and pydefect 0.10.1 for the correction", "known_error": "Where two crystals' limits differed by 0.75 eV or more, the one with the lower value had reached the higher measured carrier density in 26 of 26 p-type pairs, mostly against three oxides, and 36 of 47 n-type ones, and in wide gaps the limits can be too hopeful by 0.7 eV or more."}, "notes": ["The limits are from vacancies of Ba and Si; the vacancy of a whole Si₄ group; interstitial Ba and Si; the antisites Ba on Si and Si on Ba. Net charges are in brackets, with any spin. The elements' usual charges are no guide here, so each is taken with its electrons paired at growing charges of both signs, up to one that is too great for it, and beyond 4 only as far as its ions' full charges lead. One that involves only Ba keeps its usual charge, though. Unpaired electrons are tried where one of those states has a level for them. A listed state needn't be the defect's stable one anywhere in the gap, and at a high charge may include carriers that the host traps beside it. A defect that rebuilds its bonds in a way that wasn't calculated may cost less, which would make a limit too hopeful. No group was calculated as an interstitial. The supercell has 48 atoms, and its images lie 11.3 Å apart. There, at one mean-value k-point, away from Γ, VASP relaxed 111 defect structures with PBEsol, and then, with r²SCAN, each defect's best at each charge that it held. A relaxation stops, often at its first step in the second functional, once it is predicted to gain under 4 meV more in the first or 8 meV in the second, and that gain is counted. One that runs out of steps may have up to 50 meV left. The size correction (after Kumagai and Oba) uses a static permittivity of 16.7 to 17.9 by axis.", "A limit is the Fermi level at which the first of these native defects costs nothing, and says nothing of whether a dopant dissolves or is shallow."], "caution": "The crystal's structure or ground state is in some doubt; see the notes after the results.", "values": {"host_band_gap_eV": 1.28, "p_type_limit_above_valence_band_eV": null, "n_type_limit_below_conduction_band_eV": -0.69, "growth_for_these_limits": "the best for each doping"}, "structure": {"cell": {"a": 9.019, "b": 6.762, "c": 11.604}, "sites": [["Ba", "4c", 0.0142, 0.25, 0.1922], ["Ba", "4c", 0.3418, 0.25, 0.9047], ["Si", "4c", 0.1981, 0.25, 0.4668], ["Si", "4c", 0.4141, 0.25, 0.5897], ["Si", "8d", 0.1948, 0.0733, 0.6446]], "relaxed_in": "r²SCAN", "starting_structure": "a measured one from the Crystallography Open Database"}, "ground_state": {"method": "r²SCAN", "program": "our DFT code", "energy_above_hull_meV_per_atom": 0, "magnetic_order": "none"}, "notes_on_the_results": {"notes": ["Aligned by the mean electrostatic potential, HSE06's valence-band top lies 0.19 eV below r²SCAN's, and its conduction-band bottom 0.08 eV above r²SCAN's, whose gap is 1.01 eV with the supercell's settings. The chemical potentials are bounded by the crystal's competing phases, calculated in our DFT code with r²SCAN at 0 K. Any lower form of its own formula is ignored.", "p-type limit: not settled, since the whole cell rearranged around Ba on Si (6+), which might pin first. The structures that did settle put it at −0.01 eV or more, counted from the valence-band top into the gap. Only with the Fermi level at that value would the Si₄ vacancy (3+, spin 1/2) cost nothing. This is with chemical potentials, counted from the elements at 0 K, of −1.37 eV for Ba and 0.00 eV for Si, in equilibrium with elemental Si.", "In that growth, with the Fermi level at the valence-band top, the formation energies, in the order in which the donors would pin it, are 0.04 eV for the Si₄ vacancy (3+, spin 1/2), 0.10 eV for the Si₄ vacancy (4+), 0.69 eV for interstitial Si (4+), 0.55 eV for interstitial Si (3+, spin 1/2), 0.54 eV for the Si vacancy (2+), 1.02 eV for the Si vacancy (3+, spin 1/2), 1.05 eV for Ba on Si (3+, spin 1/2), 1.50 eV for Ba on Si (4+), 0.80 eV for Ba on Si (2+, spin 1), 0.82 eV for the Si₄ vacancy (2+), 1.65 eV for the Si vacancy (4+), 0.91 eV for interstitial Si (2+), 1.54 eV for interstitial Ba (2+), 3.14 eV for Si on Ba (4+), 0.84 eV for the Si vacancy (+, spin 1/2), 2.14 eV for Si on Ba (2+), 1.16 eV for Ba on Si (+, spin 1/2) and 1.26 eV for interstitial Si (+, spin 1/2). Where a defect costs more at a greater charge, by these energies it never takes that charge with the Fermi level in the gap. Around the Si₄ vacancy (3+, spin 1/2), its 7 nearest Ba (at first 3.68 to 4.17 Å away) move by up to 0.3 Å outwards, counted from where the group's middle was.", "n-type limit: −0.69 eV, counted from the conduction-band bottom into the gap, and so inside the band. Only with the Fermi level there would the Si vacancy (2−) cost nothing. This is in the same growth.", "In that growth, with the Fermi level at the conduction-band bottom, the formation energies, in the order in which the acceptors would pin it, are 1.38 eV for the Si vacancy (2−), 1.47 eV for the Ba vacancy (2−), 3.79 eV for Si on Ba (4−), 1.96 eV for interstitial Si (2−), 3.38 eV for Si on Ba (3−, spin 1/2), 1.18 eV for the Si vacancy (−, spin 1/2), 2.42 eV for Si on Ba (2−), 1.66 eV for interstitial Si (−, spin 1/2), 1.93 eV for Ba on Si (−, spin 1/2), 2.56 eV for the Ba vacancy (−, spin 1/2) and 2.84 eV for Si on Ba (−, spin 1/2). Where a defect costs more at a greater charge, by these energies it never takes that charge with the Fermi level in the gap. Around the Si vacancy (2−), its 3 nearest Si (at first 2.40 Å away) move by up to 0.1 Å outwards and 0.1 Å inwards.", "The Si₄ vacancy (6+), the Si₄ vacancy (5+) and Si on Ba (3+) are left out, since each doesn't hold that charge here, and takes electrons from the valence band or from distant atoms. The Si vacancy (4−), the Si vacancy (3−), the Si₄ vacancy (2−), the Si₄ vacancy (−), interstitial Si (4−), interstitial Si (3−), Ba on Si (2−), Si on Ba (6−) and Si on Ba (5−) are left out, since each doesn't hold that charge here, and gives electrons to the conduction band or to distant atoms. Whether a defect holds a charge was tested only in PBEsol or r²SCAN, so a state that is left out might be held with the Fermi level between r²SCAN's band edge and HSE06's. The n-type limit lies beyond r²SCAN's own band edge, so such a state could pin the Fermi level sooner. A hole or an electron in a wide orbital that is made of a band's own states is taken to move with that band's edge from r²SCAN to HSE06. The formation energies above include that change, which is 0.39 eV for the Si vacancy (4+), 0.19 eV for the Si vacancy (3+, spin 1/2), 0.15 eV for the Si₄ vacancy (2+), 0.39 eV for Si on Ba (4+), 0.19 eV for the Ba vacancy (−, spin 1/2), 0.15 eV for the Si vacancy (2−), 0.08 eV for the Si vacancy (−, spin 1/2), 0.30 eV for interstitial Si (2−), 0.08 eV for Ba on Si (−, spin 1/2), 0.30 eV for Si on Ba (4−) and 0.23 eV for Si on Ba (3−, spin 1/2).", "The remaining notes are on the crystal's structure and ground state.", "The crystal's relaxation moved far from the starting structure.", "At its size, the gap in r²SCAN is typically 20 to 40% too narrow, by our tests, and can be under half the real one."]}, "run_times": {"this_property": ["Our DFT code, r²SCAN single point (24 atoms, 18 k-points): 18 s on 4 vCPUs (AMD EPYC).", "Our DFT code, HSE06 single point with band energies (24 atoms, 18 k-points, bands at 2 k-points): 2.4 min on 32 vCPUs (AMD EPYC).", "Our DFT code, r²SCAN single point with band energies (24 atoms, 32 k-points, bands at 4 k-points): 31 s on 4 vCPUs (AMD EPYC).", "Our DFT code, r²SCAN DFPT Γ-point phonons, permittivity and Born charges with their ground state (24 atoms, 36 k-points, further k-points of its own for the field's response): 2.4 min on 16 vCPUs (AMD EPYC).", "pydefect, finite-size charge corrections, 142 runs: 1 to 3 s each on 4 vCPUs, summing to 5.1 min.", "Its runs, timed or not, include those on the perfect crystal, and any on an element, but not those behind its hull of competing phases."]}}